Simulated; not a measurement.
{"formula": "MnAl6", "space_group": "Cmcm", "property": "thermal expansion", "method": {"name": "the quasi-harmonic approximation to first order (Grüneisen's relation), by finite displacements in r²SCAN", "program": "The DFT code for the forces and stresses, with our own scripts for the phonons and their sums", "known_error": "In our test of r²SCAN on 24 metals, mostly elements, the mean coefficient near 300 K was typically 10% from the measured one, and nine in ten were within 27%, while along an axis r²SCAN and PBEsol differed by up to 7 × 10⁻⁶/K in seven metals, and by 17 in a layered one."}, "notes": ["The phonons are frozen waves at 3 special wavevectors, in supercells of up to 28 atoms, with the crystal pulled and pushed by up to 0.8%.", "The modes and the stiffness are kept as at 0 K, so above 300 K a real crystal's coefficient usually rises further than these do.", "The full quasi-harmonic approximation, which lets the crystal soften as it swells, is no surer than the first order. Here the full approximation takes each frequency as a straight line in the strain. In our test on seven cubic crystals, a fifth to a third of its rise over the first-order value came from that simplification.", "The listed modes are at the volume of 0 K, and their Grüneisen parameters are for pressure from all sides. A single mode's is less sure than a group's, above all at a low frequency.", "In a metal the axes are much less sure than their mean.", "Left out are defects, melting and other changes of phase, and any anharmonicity beyond the modes' shift with strain.", "The spins are held in their order of 0 K at every temperature, so the change of volume as that order is lost, as in Invar, is left out too, as is their heat capacity.", "In our test the first-order coefficient in plain r²SCAN was 14 to 32% too low for Li, Na, K, Mg and Al.", "Heat's excitation of an ion's low-lying d or f levels isn't calculated, so where such levels are unequally filled the axes can be far off.", "In our test of r²SCAN on magnetic metals, the mean coefficient was 1% too high for Fe, 18% too high for Co, 19% too low for Ni (against values from memory), and 2.4 times the measured one for Cr, which is near its Néel point.", "A mean coefficient is over the directions, and at one temperature unless a range is named. The bulk moduli are Reuss's bound. Those at 0 and 300 K are the static lattice's at those temperatures' volumes, so they have only the softening that comes from swelling. The modes are grouped by frequency, and their Grüneisen parameters are weighted by heat capacity. Those, the thermal pressures and any compliances are at the volume of 0 K with zero-point motion, and the mean coefficient is the thermal pressure over three times the modulus there.", "Wavevectors q are in the reciprocal axes of the conventional cell.", "The remaining notes are on the crystal's structure and ground state.", "r²SCAN can give a metal moments that are too large, or that the real one lacks, and can choose the wrong order."], "caution": "Some of these results are doubtful; see the notes after them.", "structure": {"cell": {"a": 7.502, "b": 6.427, "c": 8.816}, "sites": [["Mn", "4c", 0, 0.0382, 0.25], ["Al", "8e", 0.1748, 0, 0], ["Al", "8f", 0, 0.3582, 0.1001], ["Al", "8g", 0.1834, 0.711, 0.25]], "relaxed_in": "r²SCAN", "starting_structure": "a calculated one from the Materials Project"}, "values": {"mean_linear_expansion_at_300_K_1e-6_per_K": 16.1, "expansion_by_axis_at_300_K_1e-6_per_K": {"a": 13.6, "b": 19.8, "c": 14.8}, "thermal_pressure_by_axis_at_300_K_MPa_per_K": {"a": 4.1, "b": 4.8, "c": 3.9}, "compliances_at_0_K_per_TPa": {"S11": 4.83, "S22": 6.58, "S33": 8.24, "S12": -0.34, "S13": -1.12, "S23": -2.65}, "mean_linear_expansion_by_temperature_1e-6_per_K": {"100 K": 7.8, "200 K": 14.0, "300 K": 16.1, "400 K": 16.9, "500 K": 17.4, "700 K": 17.8, "1000 K": null, "1300 K": null}, "mean_linear_expansion_from_300_to_1000_K_1e-6_per_K": null, "fully_quasi_harmonic_expansion_at_300_K_1e-6_per_K": 17.4, "electrons_part_of_expansion_1e-6_per_K": 0.1, "mean_gruneisen_parameter_at_300_K": 1.75, "mean_frequency_by_third_of_the_modes_cm-1": {"lowest": 149, "middle": 244, "highest": 342}, "gruneisen_parameter_by_third_of_the_modes": {"lowest": 1.9, "middle": 1.7, "highest": 1.7}, "part_of_mean_expansion_by_third_of_the_modes_1e-6_per_K": {"lowest": 6.1, "middle": 5.3, "highest": 4.6}, "thermal_pressure_at_300_K_MPa_per_K": 4.2, "zero_point_swelling_percent_of_volume": 0.93, "volume_at_300_K_Å3_per_atom": 15.46, "density_at_300_K_g_per_cm3": 3.33, "static_bulk_modulus_GPa": 90, "bulk_modulus_at_0_K_GPa": 88, "bulk_modulus_at_300_K_GPa": 85, "heat_capacity_at_constant_pressure_at_300_K_J_per_K_mol_atoms": 22.8, "specific_heat_at_300_K_J_per_g_K": 0.736, "electrons_part_of_heat_capacity_J_per_K_mol_atoms": 0.2, "calculated_wavevectors": [{"at": "q = (0, 0, 1/2)", "percent_of_zone": 25.0, "modes_as_cm-1_and_gruneisen_parameter": [[66, 2.0], [66, 2.0], [85, 1.8], [85, 1.8], [108, 1.9], [108, 1.9], [121, 1.6], [121, 1.6], [153, 1.9], [153, 1.9], [166, 2.1], [166, 2.1], [181, 1.87], [181, 1.87], [227, 1.74], [227, 1.74], [227, 1.8], [227, 1.8], [239, 1.8], [239, 1.8], [260, 1.58], [260, 1.58], [266, 1.63], [266, 1.63], [276, 1.6], [276, 1.6], [277, 1.81], [277, 1.81], [295, 1.64], [295, 1.64], [315, 1.63], [315, 1.63], [320, 1.81], [320, 1.81], [330, 1.66], [330, 1.66], [348, 1.65], [348, 1.65], [368, 1.51], [368, 1.51], [434, 1.45], [434, 1.45]]}, {"at": "q = (1/2, 1/2, 1/2)", "percent_of_zone": 50.0, "modes_as_cm-1_and_gruneisen_parameter": [[77, 1.4], [77, 1.4], [134, 1.7], [134, 1.7], [157, 1.8], [157, 1.8], [169, 1.9], [169, 1.9], [176, 1.94], [176, 1.94], [180, 2.02], [180, 2.02], [192, 1.82], [192, 1.82], [210, 1.88], [210, 1.88], [219, 1.73], [219, 1.73], [235, 1.73], [235, 1.73], [242, 1.81], [242, 1.81], [252, 1.82], [252, 1.82], [264, 1.73], [264, 1.73], [267, 1.57], [267, 1.57], [294, 1.81], [294, 1.81], [300, 1.66], [300, 1.66], [306, 1.63], [306, 1.63], [335, 1.76], [335, 1.76], [349, 1.59], [349, 1.59], [386, 1.59], [386, 1.59], [430, 1.42], [430, 1.42]]}, {"at": "q = (1, 0, 1/2)", "percent_of_zone": 25.0, "modes_as_cm-1_and_gruneisen_parameter": [[98, 2.1], [98, 2.1], [133, 2.2], [133, 2.2], [151, 2.1], [151, 2.1], [166, 2.0], [166, 2.0], [188, 1.7], [188, 1.7], [192, 1.83], [192, 1.83], [207, 1.81], [207, 1.81], [212, 1.78], [212, 1.78], [218, 1.67], [218, 1.67], [225, 1.68], [225, 1.68], [231, 1.75], [231, 1.75], [257, 1.78], [257, 1.78], [265, 1.92], [265, 1.92], [265, 1.38], [265, 1.38], [286, 2.04], [286, 2.04], [308, 1.62], [308, 1.62], [322, 1.52], [322, 1.52], [329, 1.79], [329, 1.79], [339, 1.98], [339, 1.98], [364, 1.65], [364, 1.65], [427, 1.44], [427, 1.44]]}]}, "measured": ["Measured: density 3.31 g/cm³ (X-ray density, X-ray diffraction).", "Measured: density 3.27 g/cm³ (single crystal, contains slight Zn, Zn0.03Mn0.96Al6)."], "ground_state": {"method": "r²SCAN", "program": "dft", "energy_above_hull_meV_per_atom": 16, "magnetic_order": "antiferromagnetic"}, "notes_on_the_results": {"notes": ["As a check, a set that samples the zone more coarsely (one special wavevector, in a supercell of 28 atoms) gives a mean coefficient of 16.7 × 10⁻⁶/K and a mean Grüneisen parameter of 1.81, both at 300 K. Along an axis the two sets' coefficients differ by up to 2.0 × 10⁻⁶/K. Both sets were chosen by the learned potential PET-OMat, which gives 15.7 × 10⁻⁶/K for the mean coefficient at 300 K, on a structure that the potential relaxed and DFT didn't.", "By 1000 K its length along an axis has changed by over 1.7%, beyond which this first-order theory isn't trusted. At face value, and if the crystal stays solid, its mean coefficients in 10⁻⁶/K are 18.1 at 1000 K, 18.3 at 1300 K and an average of 17.5 from 300 to 1000 K, none of which is counted as a result.", "In the coarser set of wavevectors, the Grüneisen parameters of the groups of modes differ by up to 0.18, and their mean frequencies by up to 8%.", "No mode at these wavevectors has a negative Grüneisen parameter.", "In DFT the crystal has no imaginary mode at the wavevectors that were calculated for these numbers, near the volume that zero-point motion gives it. The electrons are smeared by 0.25 eV, which can hide an instability that comes from states near the Fermi level. The crystal is stable throughout the zone in the learned potential PET-OMat, on a structure that the potential relaxed and DFT didn't.", "A separate calculation of its harmonic spectrum, by frozen waves, found no imaginary mode at its own wavevectors."]}, "run_times": {"this_property": ["The learned potential PET-OMat, relaxation, and quasi-harmonic phonons in supercells (14-atom unit cell): 1.8 min on 4 vCPUs (AMD EPYC).", "r²SCAN single point, 208 runs (spin-polarised): from 11 s (14 atoms, 192 k-points) to 61 s (28 atoms, 84 k-points) on 16 vCPUs (AMD EPYC), summing to 2.1 h.", "Together these used 34 vCPU-hours."]}}